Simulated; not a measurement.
{"formula": "WMo2Se2S4", "space_group": "P3m1", "property": "Seebeck coefficient against doping and temperature", "of": {"carriers": "electrons"}, "method": {"name": "Boltzmann equation at a constant relaxation time, on r²SCAN's bands with spin–orbit coupling and without rVV10", "program": "The DFT code and BoltzTraP2 26.3.1", "known_error": "In our tests on 18 doped crystals with gaps under 1 eV in r²SCAN, it missed 76 measured coefficients by 24 μV/K in the median, and nine in ten by under 100. Our checks add no k-points between the lines that a note describes, so a value can occasionally be off by several times what they show, above all where many bands cross near an edge, as in a supercell."}, "notes": ["Each mass is that of one parabolic band with as many electrons and the same conductivity or Seebeck coefficient. Those are of the electrons alone, and count the undoped crystal's own among them.", "While one sign of carrier conducts, the coefficient depends on how the relaxation time changes with energy, and not on its length. The second set of values has scattering in proportion to the density of states, which in doped crystals missed measurements by more, nearly always falling short, and sometimes had the wrong sign.", "Doping only moves the Fermi level in the static crystal's bands, which is crude at 10²¹ per cm³. Phonon drag and polarons are left out, and whether the crystal can be so doped or so heated isn't calculated."], "caution": "Some of these results are doubtful; see the notes after them.", "structure": {"cell": {"a": 3.212, "c": 19.619}, "sites": [["W", "1a", 0, 0, 0], ["Mo", "1a", 0, 0, 0.3461], ["Mo", "1b", "1/3", "2/3", 0.6725], ["Se", "1a", 0, 0, 0.5864], ["Se", "1a", 0, 0, 0.7587], ["S", "1b", "1/3", "2/3", 0.0789], ["S", "1b", "1/3", "2/3", 0.2674], ["S", "1b", "1/3", "2/3", 0.4248], ["S", "1b", "1/3", "2/3", 0.921]], "relaxed_in": "r²SCAN+rVV10", "starting_structure": "a calculated one from the Alexandria database"}, "values": {"net_doping_per_cm3": [1e+18, 1e+19, 1e+20, 1e+21], "seebeck_coefficient_microvolt_per_K": {"300 K": [-500, -301, -110, -49], "600 K": [-563, -367, -174, -80], "900 K": [-310, -412, -230, -106]}, "seebeck_coefficient_with_scattering_by_density_of_states_microvolt_per_K": {"300 K": [-490, -292, -100, 33], "600 K": [-544, -347, -149, 25], "900 K": [-378, -373, -181, 0]}, "seebeck_coefficient_by_axis_microvolt_per_K": {"a": {"300 K": [-500, -301, -110, -47], "600 K": [-563, -367, -173, -77], "900 K": [-324, -411, -228, -103]}, "c": {"300 K": [null, null, null, null], "600 K": [null, null, null, null], "900 K": [null, null, null, null]}}, "conductivity_over_relaxation_time_1e18_per_ohm_m_s": {"300 K": [0.043, 0.42, 4.0, 28], "600 K": [0.039, 0.39, 3.7, 26], "900 K": [0.075, 0.35, 3.3, 24]}, "conductivity_over_relaxation_time_by_axis_1e18_per_ohm_m_s": {"a": {"300 K": [0.064, 0.64, 6.0, 40], "600 K": [0.058, 0.58, 5.5, 38], "900 K": [0.11, 0.52, 4.9, 35]}, "c": {"300 K": [null, null, null, null], "600 K": [null, null, null, null], "900 K": [0.0047, null, null, null]}}, "undoped_seebeck_coefficient_microvolt_per_K": {"600 K": -180, "900 K": -120}, "undoped_seebeck_coefficient_with_scattering_by_density_of_states_microvolt_per_K": {"600 K": -334, "900 K": -257}, "undoped_seebeck_coefficient_by_axis_microvolt_per_K": {"a": {"600 K": -217, "900 K": -141}, "c": {"600 K": 787, "900 K": 472}}, "undoped_conductivity_over_relaxation_time_1e18_per_ohm_m_s": {"600 K": 0.0029, "900 K": 0.062}, "undoped_conductivity_over_relaxation_time_by_axis_1e18_per_ohm_m_s": {"a": {"600 K": 0.0042, "900 K": 0.09}, "c": {"600 K": 0.00033, "900 K": 0.0064}}, "undoped_carriers_of_each_sign_per_cm3": {"600 K": 4.6e+16, "900 K": 1.1e+18}, "fermi_level_above_the_conduction_band_bottom_eV": {"300 K": [-0.1, -0.04, 0.05, 0.34], "600 K": [-0.24, -0.11, 0.03, 0.31], "900 K": [-0.35, -0.21, -0.02, 0.27]}, "conductivity_mass_in_electron_masses": {"300 K": [0.66, 0.66, 0.7, 1.0], "600 K": [0.73, 0.73, 0.76, 1.1], "900 K": [0.81, 0.82, 0.85, 1.2]}, "seebeck_mass_in_electron_masses": {"300 K": [1.0, 1.0, 0.87, 1.7], "600 K": [0.87, 0.87, 0.82, 1.4], "900 K": [0.89, 0.89, 0.89, 1.3]}, "highest_power_factor_over_relaxation_time_1e10_W_per_m_K2_s": {"300 K": 6.8, "600 K": 17, "900 K": 27}, "doping_at_that_power_factor_per_cm3": {"300 K": 1e+21, "600 K": 1e+21, "900 K": 1e+21}, "seebeck_coefficient_at_that_power_factor_microvolt_per_K": {"300 K": -49, "600 K": -80, "900 K": -106}, "with_a_coefficient_of_at_least_100_microvolt_per_K": {"highest_power_factor_over_relaxation_time_1e10_W_per_m_K2_s": {"300 K": 5.6, "600 K": 11}, "doping_at_that_power_factor_per_cm3": {"300 K": 5e+19, "600 K": 1e+20}, "seebeck_coefficient_at_that_power_factor_microvolt_per_K": {"300 K": -171, "600 K": -165}}, "gap_of_these_bands_eV": 0.79}, "ground_state": {"method": "r²SCAN+rVV10", "program": "dft", "energy_above_hull_meV_per_atom": 20, "magnetic_order": "none"}, "notes_on_the_results": {"notes": ["The undoped crystal's own electrons and holes change the coefficient by 10 μV/K or more up to 10¹⁹ per cm³ at 900 K, and the second set's often at heavier doping and lower temperature too. Those values hang on the gap, and on giving electrons and holes the same relaxation time. r²SCAN usually makes a gap too narrow. HSE06 gives these bands a gap of 1.08 eV.", "The bands have a gap of 0.79 eV, against a gap of 0.81 eV without spin–orbit coupling.", "The sums count the calculated bands' states within 1.2 eV of the band edges, with BoltzTraP2's limit on the Fermi function's argument (fd._FD_XMAX) set to 60. For the second set, our script finds the mean squared velocity at each energy in bins of 0.005 meV, on up to eight randomly shifted k-meshes.", "BoltzTraP2 interpolated the bands from 344 k-points that symmetry leaves distinct, and misses further points near the edges by about 1 meV. The crystal's lattice planes lie up to 19.6 Å apart, so each k-point near a band edge was put on a line of 16 across the zone, at right angles to those planes. As a check, the sums were repeated with lines of half as many, and with a Fourier series that is smoother from one line to the next, each time with other random shifts. That changes the given tables of Seebeck coefficients and conductivities by 5% or less, with a coefficient's size taken as at least 86 μV/K and at most 500. Any that it changes by over 5%, or doesn't give, is null, as is an axis's coefficient wherever its conductivity is. So is any mass or power factor that rests on one, or itself changes by over 10%, or whose best doping isn't settled.", "The undoped values hang on the gap, and the coefficient above all on the assumption that electrons and holes have the same relaxation time. At 600 K they hold only for a perfect crystal, since a real one's defects can outnumber so few carriers. At 300 K so few carriers cross the gap that they aren't given.", "The values without an axis are for grains of all orientations side by side. It can conduct under 5% as well along c as it does at best, so the coefficient there is of little use, and a few carriers of the other sign can set it.", "The highest power factor is sought among the dopings of 10¹⁷ to 10²¹ per cm³ that give the coefficient the carriers' own sign, and leave the Fermi level within 0.5 eV of the gap. At 300, 600 and 900 K it is still rising at one of those limits. At 300 and 600 K its coefficient is under 100 μV/K in size, so the carriers' own conduction of heat would leave a poor thermoelectric.", "The remaining notes are on the crystal's structure and ground state.", "At its size, the gap in r²SCAN+rVV10 is typically 20 to 40% too narrow, by our tests, and can be under half the real one."]}, "run_times": {"this_property": ["r²SCAN single point, 2 runs (9 atoms): 10 s (98 k-points) and 17 s (288 k-points) on 4 vCPUs (AMD EPYC).", "r²SCAN single point with band energies (9 atoms, 200 k-points, bands at 122 k-points): 13 s on 16 vCPUs (AMD EPYC).", "r²SCAN single point with band energies, 2 runs (9 atoms, 200 k-points): 15 s (bands at 9 k-points) and 26 s (bands at 50 k-points) on 4 vCPUs (AMD EPYC).", "r²SCAN+SOC single point with band energies, 3 runs (9 atoms, 144 k-points): from 9 s (bands at 38 k-points) to 37 s (bands at 55 k-points) on 16 vCPUs, summing to 57 s.", "r²SCAN+SOC single point with band energies, 2 runs (9 atoms, 144 k-points): 4.8 min (bands at 140 k-points) and 5.4 min (bands at 139 k-points) on 4 vCPUs (Intel Xeon).", "BoltzTraP2, band interpolation and Boltzmann transport, 3 runs (9 atoms, 16 bands): from 35 s (176 irreducible k-points) to 85 s (344 irreducible k-points) on 4 vCPUs (Intel Xeon), summing to 3.2 min.", "Together these used 77 vCPU-minutes."]}}